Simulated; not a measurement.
{"formula": "MgScGaO4", "space_group": "Imma", "property": "point defect", "of": {"defect": "V on Mg's site"}, "method": {"name": "HSE06 supercell at one k-point, with the atoms held where r²SCAN left them after a search in PBEsol, and corrected for its size", "program": "VASP 6.6.1, with our DFT code for the band gap and the permittivities, and pydefect 0.10.1 for the correction", "known_error": "Twelve levels of V to Ni in five semiconductors, none an oxide or halide, lay 0.2 eV too near the valence band on average and up to 0.75."}, "notes": ["Charges from +3 to −1 were calculated, in a supercell of 84 atoms whose images lie 10.3 Å apart. There, at one mean-value k-point, away from Γ, VASP relaxed 23 defect structures with PBEsol, and then, with r²SCAN, the best at each charge that the defect held. A relaxation stops, often at its first step in the second functional, once it is predicted to gain under 4 meV more in the first or 8 meV in the second, and that gain is counted. One that runs out of steps may have up to 50 meV left. The size correction (after Kumagai and Oba) uses a static permittivity of 11.2 to 12.2 by axis.", "VASP then ran HSE06 on four of the defect's structures and on the perfect cell, with the atoms held. Those are the states that were stable in r²SCAN or might become so, with any other spin that lay lowest in PBEsol but that neither of the two could hold, and the hybrid hasn't tested any other charge. The valence-band top is the perfect cell's highest level, moved by r²SCAN's step from its k-point to the true top, and the gap of 4.8 eV is HSE06's by our DFT code.", "Only the nearest neighbours are listed, so longer bonds may be left out.", "The remaining notes are on the crystal's structure and ground state.", "The gap in r²SCAN is typically 20 to 30% too narrow, by our tests."], "caution": "Some of these results are doubtful; see the notes after them.", "values": {"host_band_gap_eV": 4.78, "stable_charges": [3, 2, 1, 0], "transition_levels": [{"charges": "+3/+2", "above_valence_band_eV": 0.29, "below_conduction_band_eV": 4.49}, {"charges": "+2/+1", "above_valence_band_eV": 1.77, "below_conduction_band_eV": 3.01}, {"charges": "+1/0", "above_valence_band_eV": 3.64, "below_conduction_band_eV": 1.14}]}, "structure": {"cell": {"a": 5.943, "b": 6.068, "c": 8.454}, "sites": [["Mg", "4c", 0.25, 0.25, 0.25], ["Sc", "4a", 0, 0, 0], ["Ga", "4e", 0, 0.25, 0.6293], ["O", "8h", 0, 0.007, 0.2468], ["O", "8i", 0.2435, 0.25, 0.0031]], "relaxed_in": "r²SCAN", "starting_structure": "a calculated one from the Alexandria database"}, "ground_state": {"method": "r²SCAN", "program": "our DFT code", "energy_above_hull_meV_per_atom": 36, "magnetic_order": "none"}, "notes_on_the_results": {"notes": ["As the Fermi level rises through the gap, the defect's charge goes from +3 to +2, then +1, then 0. (+3/+2) lies 0.29 eV above the valence-band top and 4.49 eV below the conduction-band bottom. (+2/+1) lies 1.77 eV above the valence-band top and 3.01 eV below the conduction-band bottom. (+1/0) lies 3.64 eV above the valence-band top and 1.14 eV below the conduction-band bottom. No negative state was found to be stable in the gap.", "Counting from the valence-band top, the study from r²SCAN's energies, in the same gap, has (+3/+2) at 0.90 eV; (+2/+1) at 2.14 eV; (+1/0) at 3.61 eV.", "At a charge of +3, it has 6 O at 1.91 Å, where Mg had 6 O at 2.09 Å. At a charge of +2, with one unpaired electron and 95% of the atoms' spin on one V, it has 6 O at 1.97 Å, where Mg had 6 O at 2.09 Å. At a charge of +1, with two unpaired electrons and 96% of the atoms' spin on one V, it has 6 O at 2.02 to 2.07 Å, where Mg had 6 O at 2.09 Å. At a charge of 0, with three unpaired electrons and 94% of the atoms' spin on one V, it has 6 O at 2.11 Å, where Mg had 6 O at 2.09 Å.", "Where V has a partly filled d or f shell, its levels are less sure, since its structures and spins come from semilocal functionals, and a hybrid too can misplace such a shell. That near the valence-band top, and at so high a charge, (+3/+2) may not lie in the gap at all, given the error of the correction for the cell's size.", "HSE06 often makes so wide a gap too narrow, by a few tenths of an eV or, in the widest, by over 2 eV, so levels may lie further from one edge or both than is given, and one just inside the true gap may be missed."]}, "run_times": {"this_property": ["Our DFT code, r²SCAN single point (14 atoms, 4×4×4 k-mesh): 8 s on 4 vCPUs (Intel Xeon).", "Our DFT code, HSE06 single point with band energies (14 atoms, 45 k-points, bands at 2 k-points): 18 s on 16 vCPUs (AMD EPYC).", "Our DFT code, r²SCAN single point with band energies (14 atoms, 5×5×5 k-mesh, bands at 4 k-points): 10 s on 4 vCPUs (Intel Xeon).", "Our DFT code, r²SCAN DFPT Γ-point phonons, permittivity and Born charges with their ground state (14 atoms, 4×4×4 k-mesh, further k-points of its own for the field's response): 21 s on 16 vCPUs (AMD EPYC).", "pydefect, finite-size charge corrections, 26 runs: 1 to 3 s each on 4 vCPUs, summing to 42 s.", "Its runs, timed or not, include those on the perfect crystal, and the semilocal search for the defect's structures."]}}